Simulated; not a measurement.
{"formula": "NiSO4", "space_group": "Cmcm", "property": "relaxed structure and ground state", "method": {"name": "BLYP", "program": "dft", "in_general": "The crystal is relaxed with density functional theory in a plane-wave PAW code, using BLYP, a GGA functional, with spin. DFT starts from a learned potential's guess (PET-MAD or PET-OMat) where that lies near the starting structure, and from the starting structure too where the guess goes far. A few collinear magnetic orders are tried wherever a moment survives, and the relaxation keeps the starting symmetry unless such an order lowers it. All this is at 0 K, for perfectly ordered crystals, without zero-point energy, spin–orbit coupling, a Hubbard U or long-range dispersion forces."}, "values": {"volume_Å3_per_atom": 11.57, "density_g_per_cm3": 3.7, "formation_energy_eV_per_atom": -1.054, "band_gap_eV": 1.19, "least_direct_gap_eV": 1.37, "magnetic_order": "antiferromagnetic", "net_spin_moment_μB_per_formula_unit": 0.0, "largest_atomic_spin_moment_μB": 1.58}, "structure": {"cell": {"a": 5.243, "b": 8.075, "c": 6.557}, "sites": [["Ni", "4a", 0, 0, 0], ["S", "4c", 0, 0.3458, 0.25], ["O", "8f", 0, 0.247, 0.0607], ["O", "8g", 0.2365, 0.4581, 0.25]], "relaxed_in": "BLYP", "starting_structure": "a measured one from the Crystallography Open Database", "before_relaxation": {"space_group": "Cmcm", "cell": {"a": 5.155, "b": 7.842, "c": 6.338}, "sites": [["Ni", "4a", 0, 0, 0], ["S", "4c", 0, 0.36, 0.25], ["O", "8f", 0, 0.25, 0.05], ["O", "8g", 0.25, 0.48, 0.25]]}}, "measured": ["Measured at an unlisted temperature: a = 5.155 Å, b = 7.842 Å and c = 6.338 Å (Dimaras, Acta Crystallographica 10, 313, 1957; COD 2310561). The relaxed volume is 8.3% larger. In the measured cell, the relaxed fractional coordinates put every atom within 0.19 Å of its measured place. One S atom's 4 nearest O in the measured crystal lie at a mean of 1.56 Å, and in the relaxed one the same atoms lie at a mean of 1.51 Å. Either the calculation or the measurement may be at fault, since published coordinates are often much less sure than the cell."], "notes_on_the_results": {"notes": ["Relaxed NiSO₄: space group Cmcm, 12 atoms in the primitive cell, 11.57 Å³ per atom, 3.70 g/cm³", "Neighbours: Ni has 6 O (2 at 2.03 and 4 at 2.17 Å) [NiO₆ octahedron, angles 79 to 101°]. S has 4 O (2 at 1.48 and 2 at 1.54 Å). O1 has 1 S at 1.48 Å and 1 Ni at 2.03 Å (S–O–Ni 134°). O2 has 1 S at 1.54 Å and 2 Ni at 2.17 Å. The shortest Ni–Ni distance is 3.28 Å.", "DFT ends in this structure both from the starting structure and from a learned potential's guess.", "Formation energy: −1.054 eV per atom, from ferromagnetic fcc Ni (space group Fm-3m), orthorhombic S₈ (space group Fddd) and O₂ molecules.", "Magnetism: antiferromagnetic, with no net moment. Spins are opposed in all of the Ni–Ni pairs at 3.28 Å. The spins form alternating (001) layers, 3.3 Å apart. The moments within atomic spheres, whose radii are about 0.4 of each atom's shortest bond and so grow with it, are Ni ±1.58 μB.", "This is the lowest state found from ten collinear starts. On the structure relaxed from parallel spins, rougher runs with fewer k-points give the states these energies in meV per Ni, by the share of Ni–Ni pairs that are opposed: this order (all at 3.27 Å and none at 4.82 Å), −31; none at 3.27 Å and all at 4.82 Å, −29; all at 3.27 Å and half at 4.82 Å, −27; half at 3.27 Å and half at 4.82 Å, −25; parallel, 0. With each relaxed and with the full k-points, this state lies 32 meV per Ni below parallel spins. The list leaves out further states, from −22 up.", "Band gap (BLYP): 1.19 eV, indirect, from the zone-boundary point k = (0, 1, 0) to the zone-boundary point k = (0.5, 0.5, 0.5). The least direct gap is 1.37 eV, at a point near k = (0.52, 0.34, 0.37). Here k is in the reciprocal axes of the conventional cell."]}, "run_times": {"this_calculation": ["BLYP single point, 19 runs: from 6 s (12 atoms, 96 k-points, light settings) to 22 s (24 atoms, 54 k-points, spin-polarised, light settings) on 4 vCPUs (Intel Xeon), summing to 4.3 min.", "BLYP single point (12 atoms, 320 k-points, spin-polarised): 13 s on 16 vCPUs (Intel Xeon).", "BLYP relaxation (12 atoms, 144 k-points, spin-polarised, 7 steps): 8 s on 16 vCPUs (AMD EPYC).", "BLYP relaxation, 2 runs (12 atoms, spin-polarised, 6 steps): 12 s (72 k-points) and 13 s (60 k-points) on 4 vCPUs (Intel Xeon).", "BLYP single point with band energies, 3 runs (12 atoms, 320 k-points, spin-polarised): from 5 s (bands at 44 k-points) to 7 s (bands at 113 k-points) on 16 vCPUs (AMD EPYC), summing to 17 s.", "Together these used 29 vCPU-minutes."]}}